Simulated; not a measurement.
{"formula": "Sc6Sn2P", "space_group": "P-62m", "property": "optical response and colour of a metal", "method": {"name": "r²SCAN", "program": "dft", "known_error": "In our tests on 21 metals, its reflectance near 633 nm missed the measured one by 4 percentage points in the median, but by 19 to 28 in copper, TiN and AuAl₂, and in an earlier test by 38 in VN."}, "notes": ["The spectrum is that of independent particles, without local fields or spin–orbit coupling. The free electrons' damping isn't calculated, but taken as 0.1 eV. The transitions between bands are smeared by 0.1 eV, and their lifetimes, which would smooth peaks and dips, are left out.", "A reflectance is a flat surface's at normal incidence, and the colour is that of its mirror reflection in daylight. They and ε are means over polarisations. The film is free-standing and has that mean ε, and the sunlight is AM1.5G. The sphere is far smaller than the wavelength, and a value for a range is a mean over photon energy.", "These are the figures of the magnetic order that is given, and can change much with that order. The plasma energy and colour can be far off if the moments are false.", "The lowest plasmon is taken as the first energy at which ε₁ rises through zero with an ε₂ under 2, or under 5 if that zero is sharp. The strongest peak of energy loss can lie far higher. Over 8 eV ε₁ often grazes zero, so the plasmon can be many eV wide, and another zero could have counted. Its energy hasn't been tested against measurement.", "The remaining notes are on the crystal's structure and ground state.", "r²SCAN can give a metal moments that are too large, or that the real one lacks, and can choose the wrong order."], "values": {"unscreened_plasma_energy_of_free_electrons_eV": 2.13, "least_unscreened_plasma_energy_over_polarisations_eV": 1.69, "polarisation_of_plasmon_and_onset": "along c", "lowest_plasmon_eV": 15.06, "interband_onset_eV": null, "reflectance_percent": {"450 nm": 41, "550 nm": 46, "633 nm": 49, "650 nm": 49}, "permittivity_at_633_nm": {"ε1": 2.5, "ε2": 17}, "interband_ε2": {"0.5 eV": 46, "0.75 eV": 30, "1 eV": 17, "1.25 eV": 21, "1.5 eV": 20, "2 eV": 17, "3 eV": 11, "5 eV": 8.5}, "colour_CIELAB": {"L*": 74, "a*": 1, "b*": 6, "C*": 6}, "sunlight_absorbed_by_an_opaque_piece_percent": 51, "daylight_through_a_10_nm_film_percent": 32, "width_of_hyperbolic_range_eV": 0.0, "absorption_of_a_small_sphere_in_water_um2_per_um3": {"400 to 700 nm": 18, "700 to 1350 nm": 6.0}, "mean_interband_ε2_from_800_to_2500_nm": 25}, "structure": {"cell": {"a": 7.666, "c": 3.861}, "sites": [["Sc", "3f", 0.2444, 0, 0], ["Sc", "3g", 0.6054, 0, 0.5], ["Sn", "2c", "1/3", "2/3", 0], ["P", "1b", 0, 0, 0.5]], "relaxed_in": "r²SCAN", "starting_structure": "a calculated one from the Alexandria database"}, "ground_state": {"method": "r²SCAN", "program": "dft", "energy_above_hull_meV_per_atom": 32, "magnetic_order": "ferromagnetic"}, "notes_on_the_results": {"notes": ["The free electrons' plasma energy is 2.13 eV (1.7 across c and 2.8 along c). The plasmon is given for light polarised along c, where the crystal conducts best. That polarisation's ε₁ first rises through zero at 0.71 eV, but with an ε₂ of 28 that is too damped to count as a plasmon. The lowest zero that is sharp, or has little loss, is the plasmon at 15.06 eV.", "Up to 8 eV, the mean ε₂ of the transitions between bands has a local peak of 9.2 at 5.4 eV. For light polarised along c, the ε₂ of the transitions between bands is already over 1 at 0.3 eV, the lowest energy that is looked at, so no onset is given. A clear window, in which it stays under 1 just above the plasmon, is looked for only where the plasmon lies under 5 eV.", "Between 0.5 and 5 eV, a small sphere of it in water absorbs with its most prominent peak at 3.68 eV, where its cross-section for each volume is 41 μm² per μm³ and ε is 0.26 + 7.4i for the polarisation that absorbs most. The sphere's plasmon needs ε₁ near −3.5 and a small ε₂.", "From 0.3 eV, the lowest energy that is looked at, to 0.65 eV, ε₁ is negative for one polarisation and positive for another, and that is the widest of several such stretches. But to count as hyperbolic it has to be larger in size than ε₂ in both, and no such range is 0.05 eV wide. Within that stretch it comes nearest at 0.30 eV, where ε is 14 + 84i across c and −25 + 52i along c."]}, "run_times": {"this_property": ["r²SCAN single point with independent-particle optics (9 atoms, 624 k-points, 139 bands, k·p interpolation between the k-points, spin-polarised): 3.4 min on 4 vCPUs (AMD EPYC)."]}}